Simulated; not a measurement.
{"formula": "Sr7GeN6", "space_group": "Pbcn", "property": "orbital make-up of the electronic states", "method": {"name": "r²SCAN, with Löwdin's projections of the states", "program": "our DFT code", "known_error": "In our tests on 61 crystals, our DFT code and VASP agreed within 0.05 eV on a centre and 1 point on a share nine times in ten, but another choice of orbitals often changes a share by 10 to 60% of itself, and typically moves a centre by 0.1 eV, or by 0.3 for an early metal's d and 0.7 for a metal's p."}, "notes": ["Our DFT code projects the states on free atoms' orbitals, made orthogonal by Löwdin's method, and our own script averages over energy, so counts and shares are approximate.", "A shell's centre is the mean energy of the middle 80% of its filled states, over all its element's atoms, and its marks are the means around their 10% and 90% points. Its count includes its share of the bonds, so a formally empty shell has one too.", "What a shell has below the lowest energy that is counted, as in the 2s bands of N, O and F, is left out, so its count can be short.", "Energies are from the valence-band top, and states are counted down to −12 eV, or −17 for Ge 4s. A shell may have gaps between its marks, so its centre is a mean and needn't be a level. Weight in a distant band can pull a mark far out, and the centre too.", "The shares of the highest filled and the lowest empty state are means over any states that are degenerate with them. Those within 0.3 eV can differ, since a flatter band nearby can outweigh that state.", "The empty d shell of Sr is projected on for the shares, and not for the counts.", "The d shell of Sr is wide enough to take in part of the neighbours' states, so its weight in the filled states can be too high.", "The remaining notes are on the crystal's structure and ground state.", "The gap in r²SCAN is typically 20 to 30% too narrow, by our tests."], "caution": "Some of these results are doubtful; see the notes after them.", "structure": {"cell": {"a": 11.555, "b": 6.565, "c": 13.832}, "sites": [["Sr", "4c", 0, 0.0624, 0.25], ["Sr", "8d", 0.0383, 0.2367, 0.5211], ["Sr", "8d", 0.205, 0.3914, 0.1228], ["Sr", "8d", 0.2253, 0.3555, 0.8741], ["Ge", "4c", 0, 0.5725, 0.25], ["N", "8d", 0.0448, 0.4043, 0.3559], ["N", "8d", 0.1264, 0.2572, 0.7091], ["N", "8d", 0.1661, 0.0945, 0.9975]], "relaxed_in": "r²SCAN", "starting_structure": "a measured one from the Crystallography Open Database"}, "values": {"filled_shells": {"Ge 4s": {"electrons_per_atom": 1.0, "centre_eV": -9.26, "lower_mark_eV": -14.2, "upper_mark_eV": -5.7}, "Ge 4p": {"electrons_per_atom": 1.2, "centre_eV": -2.96, "lower_mark_eV": -3.1, "upper_mark_eV": -2.6}, "N 2p": {"electrons_per_atom": 4.7, "centre_eV": -1.0, "lower_mark_eV": -3.1, "upper_mark_eV": -0.2}}, "shares_within_0.3_eV_of_the_valence_band_top_percent": {"N 2p": 80, "Sr 4d": 15, "the rest": 5}, "shares_within_0.3_eV_of_the_conduction_band_bottom_percent": {"Sr 4d": 23, "N 2p": 8, "Ge 4s": 2, "the rest": 67}, "shares_of_the_highest_filled_state_percent": {"N 2p": 84, "Sr 4d": 10, "the rest": 6}, "shares_of_the_lowest_empty_state_percent": {"Sr 4d": 19, "N 2p": 4, "Ge 4s": 2, "the rest": 76}}, "ground_state": {"method": "r²SCAN", "program": "our DFT code", "energy_above_hull_meV_per_atom": 0, "magnetic_order": "none"}, "notes_on_the_results": {"notes": ["The rest of the states lies in shells that aren't named, such as most elements' outer s, or in no orbital, as between the atoms. At the conduction-band bottom it is so large that the named shells are a poor description. Most metals' empty p shells aren't projected on, so their neighbours' counts and shares take in part of that weight."]}, "run_times": {"this_property": ["Our DFT code, r²SCAN single point with density of states, 2 runs (56 atoms, 36 k-points, 180-point k-mesh for the density of states): 4.1 to 6.8 min each on 16 vCPUs (AMD EPYC).", "Of these, the runs added for the analysis of the shells (methods run: r²SCAN) used 66 vCPU-minutes.", "Of these, the runs added for the analysis of the band edges (methods run: r²SCAN) used 1.8 vCPU-hours.", "A calculation may also rest on runs that weren't added for it."]}}